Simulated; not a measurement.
{"formula": "ZrSnF6", "space_group": "Fm-3m", "property": "phonon spectrum", "method": {"name": "harmonic phonons by finite displacements in r²SCAN", "program": "Our DFT code for the forces and phonopy 4.13 for the interpolation, with our own scripts for the force constants and sums", "known_error": "In our tests of r²SCAN, 11 of 136 crystals with a measured structure had an imaginary mode, and in 7 crystals whose lowest mode was at 20i to 73i cm⁻¹, VASP's lay within 9 cm⁻¹ of it."}, "notes": ["The force constants are from frozen waves at 8 distinct wavevectors, on a superlattice that is at least 24 Å across.", "The LO–TO splitting is from Born charges and ε∞ found by perturbation theory in our DFT code with r²SCAN.", "The zone's boundary is listed only where a wave doubles the cell.", "The dispersion's lines are in the reciprocal axes of the conventional cell, and run from Γ up to the wave that doubles the primitive cell. A point with * is interpolated, which is least sure for the lowest branches, and can make a real mode imaginary. At ζ = 0 the longitudinal modes have their shift for that direction.", "A negative frequency is an imaginary one.", "The values leave out spin–orbit coupling.", "The remaining notes are on the crystal's structure and ground state.", "The gap of a halide in r²SCAN is typically 25 to 35% too narrow, by our tests."], "caution": "Some of these results are doubtful; see the notes after them.", "structure": {"cell": {"a": 8.829}, "sites": [["Zr", "4a", 0, 0, 0], ["Sn", "4b", 0.5, 0.5, 0.5], ["F", "24e", 0.2285, 0, 0]], "relaxed_in": "r²SCAN", "starting_structure": "a calculated one from the Open Quantum Materials Database"}, "values": {"has_imaginary_modes": true, "most_imaginary_frequency_cm-1": -84, "most_imaginary_at": "X", "highest_frequency_cm-1": 605, "optical_frequencies_at_gamma_cm-1": [-12, -12, -12, 95, 95, 95, 97, 97, 97, 178, 178, 178, 207, 207, 207, 400, 400, 400, 448, 448, 605], "frequencies_at_zone_boundary_cm-1": {"X": [-84, -46, -46, -11, 44, 44, 54, 54, 56, 101, 104, 104, 192, 192, 207, 207, 211, 238, 404, 404, 410, 448, 535, 592], "L": [-41, -41, 30, 74, 74, 89, 102, 102, 106, 106, 107, 130, 198, 198, 202, 202, 204, 226, 392, 392, 454, 454, 583, 596]}, "dispersion_cm-1": {"(ζ, 0, 0)": {"ζ = 0": [-12, -12, -12, 0, 0, 0, 95, 95, 95, 97, 97, 161, 178, 178, 188, 207, 207, 207, 400, 400, 448, 448, 582, 605], "ζ = 1/4*": [-22, -22, -13, 12, 12, 51, 94, 94, 96, 98, 98, 161, 180, 180, 189, 207, 207, 208, 402, 402, 439, 448, 583, 603], "ζ = 1/2": [-36, -36, -12, 20, 20, 63, 83, 83, 98, 101, 101, 131, 184, 184, 208, 208, 209, 216, 402, 402, 423, 448, 571, 596], "ζ = 3/4*": [-44, -44, -41, -10, 33, 33, 66, 66, 84, 100, 103, 103, 189, 189, 208, 208, 211, 236, 402, 402, 412, 448, 546, 593], "ζ = 1": [-84, -46, -46, -11, 44, 44, 54, 54, 56, 101, 104, 104, 192, 192, 207, 207, 211, 238, 404, 404, 410, 448, 535, 592]}, "(ζ, ζ, 0)": {"ζ = 0": [-12, -12, -12, 0, 0, 0, 95, 95, 95, 97, 97, 161, 178, 178, 188, 207, 207, 207, 400, 400, 448, 448, 582, 605], "ζ = 1/4*": [-34, -26, 12, 17, 48, 59, 92, 96, 97, 99, 104, 158, 181, 187, 190, 205, 210, 211, 394, 404, 444, 451, 582, 602], "ζ = 1/2": [-61, -35, 28, 32, 71, 82, 83, 85, 101, 106, 109, 131, 186, 199, 199, 202, 220, 222, 392, 404, 434, 454, 580, 589], "ζ = 3/4*": [-78, -41, 42, 48, 49, 58, 66, 69, 74, 101, 104, 118, 190, 194, 199, 208, 224, 233, 397, 408, 418, 452, 555, 589], "ζ = 1": [-84, -46, -46, -11, 44, 44, 54, 54, 56, 101, 104, 104, 192, 192, 207, 207, 211, 238, 404, 404, 410, 448, 535, 592]}, "(ζ, ζ, ζ)": {"ζ = 0": [-12, -12, -12, 0, 0, 0, 95, 95, 95, 97, 97, 161, 178, 178, 188, 207, 207, 207, 400, 400, 448, 448, 582, 605], "ζ = 1/8*": [-22, -22, -4, 27, 27, 35, 94, 96, 96, 99, 99, 162, 181, 181, 186, 206, 206, 211, 399, 399, 449, 449, 582, 604], "ζ = 1/4": [-33, -33, 18, 51, 51, 66, 92, 98, 98, 104, 104, 156, 188, 188, 191, 205, 205, 217, 396, 396, 451, 451, 582, 601], "ζ = 3/8*": [-39, -39, 27, 68, 68, 90, 91, 101, 101, 106, 106, 142, 194, 194, 200, 204, 204, 223, 393, 393, 454, 454, 584, 597], "ζ = 1/2": [-41, -41, 30, 74, 74, 89, 102, 102, 106, 106, 107, 130, 198, 198, 202, 202, 204, 226, 392, 392, 454, 454, 583, 596]}}, "density_of_states": {"bin_width_cm-1": 40, "percent_of_modes": [7, 13, 19, 3, 11, 14, 0, 0, 0, 5, 7, 5, 0, 1, 7, 0], "percent_imaginary": 8.7}, "mean_frequency_cm-1": null, "zero_point_energy_meV_per_atom": null, "vibrational_entropy_J_per_K_mol_atoms": null, "isochoric_heat_capacity_J_per_K_mol_atoms": null}, "ground_state": {"method": "r²SCAN", "program": "our DFT code", "energy_above_hull_meV_per_atom": 82, "magnetic_order": "none"}, "notes_on_the_results": {"notes": ["There are imaginary modes at 8 of the 8 wavevectors that were calculated. The lowest calculated mode is 84i cm⁻¹ at X. It has 75% of its kinetic energy on F and 21% on Zr, and moves the atoms mostly along the wavevector. F moves furthest. So the crystal would distort at 0 K, unless zero-point motion prevents it. Heat can make such a structure stable, which harmonic phonons can't show.", "The optical frequencies at Γ are without the shift of the longitudinal modes, which takes none above the highest.", "The sums over the modes don't count as values, since they need every mode to be real. With every imaginary mode, which is 8.7% of all, taken as a real one of the same size, the sums over the zone give a mean frequency of 206 cm⁻¹, a zero-point energy of 38.3 meV per atom, and at 298 K an entropy of 36.2 and a heat capacity of 22.2 J/(K·mol of atoms). The lowest gap in the spectrum runs from 162 to 178 cm⁻¹.", "The remaining notes are on the crystal's structure and ground state.", "The crystal lies 82 meV per atom above another structure of this formula, a measured one (COD 1567866) in space group P2/c."]}, "run_times": {"this_property": ["Our DFT code, r²SCAN single point, 12 runs: from 8 s (8 atoms, 4×4×4 k-mesh) to 22 s (16 atoms, 32 k-points) on 4 vCPUs (AMD EPYC), summing to 3.2 min.", "Our DFT code, r²SCAN single point, 20 runs (32 atoms, 16 k-points): 8 to 16 s each on 16 vCPUs (AMD EPYC), summing to 4.0 min.", "Our DFT code, r²SCAN DFPT permittivity and Born charges with their ground state (8 atoms, 4×4×4 k-mesh, further k-points of its own for the field's response): 16 s on 4 vCPUs (AMD EPYC).", "phonopy, phonon spectrum and thermal properties from given force constants (8 atoms): 2 s on 4 vCPUs (AMD EPYC).", "phonopy, phonon density of states from given force constants (8 atoms): 3 s on 4 vCPUs (AMD EPYC).", "phonopy, phonon dispersion from given force constants (8 atoms): 2 s on 4 vCPUs (AMD EPYC).", "Together these used 79 vCPU-minutes."]}}